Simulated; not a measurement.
{"formula": "Mn2TeI8", "space_group": "C2/m", "property": "magnetic ground state among collinear orders", "method": {"name": "r²SCAN+U+rVV10 (U = 1.7 eV on Mn)", "program": "dft", "known_error": "On oxides and halides with a U in our tests, it told rightly whether a magnet has a net moment or is an antiferromagnet in 158 of 184, missed measured ordered moments by 0.3 μB on average, and gave an order to 10 of 11 that really have none. Its competing phases and elements may have used any of our builds. Put on one zero, their energies agreed within 0.13 meV per atom in nine of ten, but about one magnetic run in fifty ended in another state."}, "notes": ["The moments are spins alone, and a site's is that within a sphere whose radius is about 0.4 of its atom's shortest bond.", "The values with spin–orbit coupling rest on a further run, with no atom moved and the spins started along c. All the others leave it out.", "In our tests on five chlorides and bromides, the gap in r²SCAN with a U was up to 1.5 eV too narrow.", "With spin–orbit coupling a gap in r²SCAN+U+rVV10 is usually too narrow, so it needn't be nearer the real one than the gap without."], "caution": "Some of these results are doubtful; see the notes after them.", "structure": {"cell": {"a": 15.029, "b": 8.338, "c": 7.108, "beta": 90.79}, "sites": [["Mn", "4i", 0.1673, 0, 0.4262], ["Te", "2a", 0, 0, 0], ["I", "4i", 0.1765, 0, 0.8113], ["I", "4i", 0.3362, 0, 0.3344], ["I", "8j", 0.0741, 0.2498, 0.2581]], "relaxed_in": "r²SCAN+U+rVV10 (U = 1.7 eV on Mn)", "starting_structure": "a calculated one from the Alexandria database"}, "values": {"magnetic_order": "antiferromagnetic", "kind_of_order_is_decided_in_this_method": true, "net_moment_μB_per_formula_unit": 0.0, "site_moments_μB": {"Mn": [4.46, -4.46]}, "with_spin_orbit": {"sizes_of_spin_moments_μB": {"Mn": 4.46}}, "without_it_on_the_same_k_points": {"sizes_of_spin_moments_μB": {"Mn": 4.46}}, "list_of_orders": [{"order": "the ground state's order (spins opposed in all of the Mn–Mn pairs at 4.96 Å, none at 5.15 Å and all at 7.11 Å)", "energy_meV_per_magnetic_atom": -2.1}, {"order": "spins opposed in half of the Mn–Mn pairs at 4.96 Å, none at 5.15 Å and all at 7.11 Å", "energy_meV_per_magnetic_atom": -2.1}, {"order": "spins opposed in none of the Mn–Mn pairs at 4.96 Å, none at 5.15 Å and all at 7.11 Å", "energy_meV_per_magnetic_atom": -2.1}, {"order": "spins opposed in none of the Mn–Mn pairs at 4.96 Å, all at 5.15 Å and none at 7.11 Å", "energy_meV_per_magnetic_atom": -1.9}, {"order": "parallel spins", "energy_meV_per_magnetic_atom": 0}]}, "ground_state": {"method": "r²SCAN+U+rVV10", "program": "dft", "energy_above_hull_meV_per_atom": 83}, "notes_on_the_results": {"notes": ["By their coarse meshes of k-points, the list's energies can be several meV off.", "The crystal's relaxation moved far from the starting structure.", "Spins are opposed in all of the Mn–Mn pairs at 4.96 Å and in none at 5.15 Å.", "This is the lowest state found from 17 collinear starts. The list's distances and energies, per Mn, are from rougher runs with fewer k-points, on the structure relaxed from parallel spins. With the two compared states relaxed and with the full k-points, this state lies 2.1 meV per Mn below parallel spins. The list leaves out further states, from −1.8 up.", "The ground state's band edges weren't searched for again with spin–orbit coupling, so its gap with that may be too wide."]}}